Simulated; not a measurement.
{"formula": "Ir2Ga9", "space_group": "Pc", "property": "orbital make-up of the electronic states", "method": {"name": "r²SCAN, with Löwdin's projections of the states", "program": "our DFT code", "known_error": "In our tests on 61 crystals, our DFT code and VASP agreed within 0.05 eV on a centre and 1 point on a share nine times in ten, but another choice of orbitals often changes a share by 10 to 60% of itself, and typically moves a centre by 0.1 eV, or by 0.3 for an early metal's d and 0.7 for a metal's p."}, "notes": ["Our DFT code projects the states on free atoms' orbitals, made orthogonal by Löwdin's method, and our own script averages over energy, so counts and shares are approximate.", "A shell's centre is the mean energy of the middle 80% of its filled states, over all its element's atoms, and its marks are the means around their 10% and 90% points. Its count includes its share of the bonds, so a formally empty shell has one too.", "Energies are from the Fermi level, and states are counted down to −12 eV, or −17 for Ga 4s and Ga 4p. A shell may have gaps between its marks, so its centre is a mean and needn't be a level. Weight in a distant band can pull a mark far out, and the centre too.", "Densities of states are of both spins, and are converged to about 5%, except beside narrow peaks and in dips. Those at the Fermi level are averaged over about 0.1 eV, so beside a steep edge they take in its tail.", "The rest of the states lies in shells that aren't named, such as most elements' outer s, or in no orbital, as between the atoms. Most metals' empty p shells aren't projected on, so their neighbours' counts and shares take in part of that weight.", "These states are calculated without spin–orbit coupling, which would split Ir 5d."], "structure": {"cell": {"a": 6.441, "b": 6.397, "c": 8.766, "beta": 93.6}, "sites": [["Ir", "2a", 0, 0.1157, 0], ["Ir", "2a", 0.482, 0.3791, 0.3361], ["Ga", "2a", 0.1462, 0.441, 0.1553], ["Ga", "2a", 0.1439, 0.2484, 0.4381], ["Ga", "2a", 0.3425, 0.2515, 0.8881], ["Ga", "2a", 0.3624, 0.9393, 0.6683], ["Ga", "2a", 0.551, 0.3734, 0.6226], ["Ga", "2a", 0.6304, 0.9729, 0.9621], ["Ga", "2a", 0.8041, 0.2252, 0.2279], ["Ga", "2a", 0.8244, 0.437, 0.8979], ["Ga", "2a", 0.9729, 0.1681, 0.7038]], "relaxed_in": "r²SCAN", "starting_structure": "a measured one from the Crystallography Open Database"}, "values": {"filled_shells": {"Ir 5d": {"electrons_per_atom": 8.0, "centre_eV": -3.54, "lower_mark_eV": -5.8, "upper_mark_eV": -1.6}, "Ga 4s": {"electrons_per_atom": 1.1, "centre_eV": -6.49, "lower_mark_eV": -10.5, "upper_mark_eV": -1.9}, "Ga 4p": {"electrons_per_atom": 2.0, "centre_eV": -4.34, "lower_mark_eV": -9.4, "upper_mark_eV": -0.9}}, "states_at_the_fermi_level_per_eV_per_atom": 0.21, "mean_states_per_eV_per_atom_in_ranges_from_the_fermi_level": {"−1.5 to 0 eV": 0.34, "−0.3 to 0 eV": 0.22, "0 to 0.3 eV": 0.18, "0 to 1.5 eV": 0.23}, "shares_at_the_fermi_level_percent": {"Ga 4p": 63, "Ga 4s": 17, "Ir 5d": 16, "the rest": 4}, "states_at_the_fermi_level_per_eV_per_atom_of_its_element": {"Ir 5d": 0.19, "Ga 4s": 0.044, "Ga 4p": 0.17}}, "ground_state": {"method": "r²SCAN", "program": "our DFT code", "energy_above_hull_meV_per_atom": 0, "magnetic_order": "none"}, "notes_on_the_results": {"notes": ["Within 1.5 eV of the Fermi level the density of states, per eV and atom and averaged over about 0.1 eV, is highest (0.55) at the lower end of that range. Within 1.5 eV of the Fermi level it is lowest (0.13) at +0.30 eV."]}, "run_times": {"this_property": ["Our DFT code, r²SCAN single point with density of states (22 atoms, 144 k-points, 880-point k-mesh for the density of states): 3.4 min on 16 vCPUs (AMD EPYC)."]}}